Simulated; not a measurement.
{"formula": "Sr3PdAu2", "space_group": "Cmmm", "property": "electric field gradients and quadrupole couplings", "method": {"name": "r²SCAN", "program": "dft", "known_error": "These runs use's own PAW data, which differ from the ground state's."}, "notes": ["The gradients are for atoms at rest. Vzz is the tensor's principal value of largest size. A coupling is the size of eQVzz/h, for the isotope's tabulated quadrupole moment Q (Stone, IAEA, INDC(NDS)-0833, 2021). A site's number counts its element's sites in the structure's order.", "Spin–orbit coupling is left out, which can move the gradients at and beside Au. In our tests it moved some heavy elements' by next to nothing, and Bi's in Bi₂Se₃ by over half."], "caution": "Some of these results are doubtful; see the notes after them.", "structure": {"cell": {"a": 5.339, "b": 16.008, "c": 7.538}, "sites": [["Sr", "4k", 0, 0, 0.2476], ["Sr", "8n", 0, 0.3319, 0.2462], ["Pd", "4i", 0, 0.1678, 0], ["Au", "2b", 0.5, 0, 0], ["Au", "2c", 0.5, 0, 0.5], ["Au", "4j", 0, 0.166, 0.5]], "relaxed_in": "r²SCAN", "starting_structure": "a calculated one from the Alexandria database"}, "values": {"sites": {"Sr1": {"Vzz_1e21_V_per_m2": -0.4, "asymmetry": 0.18, "isotope": "87Sr", "quadrupole_coupling_size_MHz": 2.98, "highest_NQR_line_MHz": 0.495}, "Sr2": {"Vzz_1e21_V_per_m2": 0.45, "asymmetry": 0.42, "isotope": "87Sr", "quadrupole_coupling_size_MHz": 3.29, "highest_NQR_line_MHz": 0.54}, "Pd": {"Vzz_1e21_V_per_m2": null}, "Au1": {"Vzz_1e21_V_per_m2": -4.57, "asymmetry": 0.12, "Vzz_axis": "along c", "isotope": "197Au", "quadrupole_coupling_size_MHz": 60.5, "highest_NQR_line_MHz": 30.3}, "Au2": {"Vzz_1e21_V_per_m2": 0.78, "asymmetry": 0.86, "Vzz_axis": "along c", "isotope": "197Au", "quadrupole_coupling_size_MHz": 10.3, "highest_NQR_line_MHz": 5.75}, "Au3": {"Vzz_1e21_V_per_m2": 2.84, "asymmetry": 0.18, "Vzz_axis": "along c", "isotope": "197Au", "quadrupole_coupling_size_MHz": 37.6, "highest_NQR_line_MHz": 18.9}}}, "ground_state": {"method": "r²SCAN", "program": "dft", "energy_above_hull_meV_per_atom": 66, "magnetic_order": "none"}, "notes_on_the_results": {"notes": ["In 10²¹ V/m², Vzz comes out as +0.18 (asymmetry 0.81) at Pd. That isn't given as a value, since it changes much with the k-points.", "At Au1, a coarser mesh of k-points changes the gradient by 8%.", "At Au2, a coarser mesh of k-points changes the gradient by 16%.", "At Au3, a coarser mesh of k-points changes the gradient by 7%.", "By Löwdin's projections in the DFT code, Au1's d orbitals hold 9.70 electrons, and dxy + dx²−y² − (dxz + dyz)/2 − dz² is 0.00, with z along the axis of Vzz; Au2's d orbitals hold 9.70 electrons, and dxy + dx²−y² − (dxz + dyz)/2 − dz² is 0.00, with z along the axis of Vzz; Au3's d orbitals hold 9.70 electrons, and dxy + dx²−y² − (dxz + dyz)/2 − dz² is 0.00, with z along the axis of Vzz. These counts move charge from anions to cations, so they compare only between sites with like neighbours, and to about 0.03 electron. A positive imbalance makes Vzz more positive, but uneven p orbitals, which aren't counted, often outweigh it.", "The gradient at Au1, Au2 and Au3 is less sure than the known error says. Those of linear gold(I) were 11 to 38% too small, and those of square-planar gold(III) up to 1.9 mm/s off, most of all where the measured one is near zero.", "At Sr1 and Sr2, a coarser mesh of k-points may change the gradient by up to a quarter, or by 0.04 × 10²¹ V/m² where it is small.", "Where the asymmetry is near 1, Vzz's sign and axis say little."]}, "run_times": {"this_property": ["r²SCAN single point with electric field gradients (12 atoms, 576 k-points): 85 s on 4 vCPUs (Intel Xeon).", "r²SCAN single point with electric field gradients on a coarser k-mesh as a check (12 atoms, 270 k-points): 28 s on 4 vCPUs (Intel Xeon).", "r²SCAN single point (12 atoms, 270 k-points): 14 s on 16 vCPUs (AMD EPYC).", "Together these used 11 vCPU-minutes."]}}